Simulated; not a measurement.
{"formula": "Rh2CrSi", "space_group": "Cmcm", "property": "orbital make-up of the electronic states", "method": {"name": "r²SCAN, with Löwdin's projections of the states", "program": "our DFT code", "known_error": "In our tests on 61 crystals, our DFT code and VASP agreed within 0.05 eV on a centre and 1 point on a share nine times in ten, but another choice of orbitals often changes a share by 10 to 60% of itself, and typically moves a centre by 0.1 eV, or by 0.3 for an early metal's d and 0.7 for a metal's p."}, "notes": ["Our DFT code projects the states on free atoms' orbitals, made orthogonal by Löwdin's method, and our own script averages over energy, so counts and shares are approximate.", "A shell's centre is the mean energy of the middle 80% of its filled states, over all its element's atoms, and its marks are the means around their 10% and 90% points. Its count includes its share of the bonds, so a formally empty shell has one too.", "Energies are from the Fermi level, and states are counted down to −12 eV, or −17 for Cr 3d and Si 3p. A shell may have gaps between its marks, so its centre is a mean and needn't be a level. Weight in a distant band can pull a mark far out, and the centre too.", "Densities of states are of both spins, and are converged to about 5%, except beside narrow peaks and in dips. Those at the Fermi level are averaged over about 0.1 eV, so beside a steep edge they take in its tail.", "The rest of the states lies in shells that aren't named, such as most elements' outer s, or in no orbital, as between the atoms. Most metals' empty p shells aren't projected on, so their neighbours' counts and shares take in part of that weight.", "The remaining notes are on the crystal's structure and ground state.", "r²SCAN puts the magnetic metals Cr, Fe and Co too low in energy beside many of their compounds, so one that has been made can seem unstable, most of all where that element is among its competing phases.", "r²SCAN can give a metal moments that are too large, or that the real one lacks, and can choose the wrong order."], "caution": "The crystal's structure or ground state is in some doubt; see the notes after the results.", "values": {"filled_shells": {"Rh 4d": {"electrons_per_atom": 8.4, "centre_eV": -3.19, "lower_mark_eV": -5.5, "upper_mark_eV": -1.1}, "Cr 3d": {"electrons_per_atom": 4.9, "centre_eV": -2.2, "lower_mark_eV": -4.7, "upper_mark_eV": -0.7}, "Si 3p": {"electrons_per_atom": 2.7, "centre_eV": -4.76, "lower_mark_eV": -7.3, "upper_mark_eV": -1.5}}, "states_at_the_fermi_level_per_eV_per_atom": 0.45, "mean_states_per_eV_per_atom_in_ranges_from_the_fermi_level": {"−1.5 to 0 eV": 0.87, "−0.3 to 0 eV": 0.46, "0 to 0.3 eV": 0.65, "0 to 1.5 eV": 0.51}, "shares_at_the_fermi_level_percent": {"Rh 4d": 60, "Cr 3d": 28, "Si 3p": 5, "the rest": 7}, "states_at_the_fermi_level_per_eV_per_atom_of_its_element": {"Rh 4d": 0.54, "Cr 3d": 0.5, "Si 3p": 0.098}}, "structure": {"cell": {"a": 2.853, "b": 10.57, "c": 7.092}, "sites": [["Rh", "8f", 0, 0.1311, 0.0446], ["Cr", "4c", 0, 0.4706, 0.25], ["Si", "4c", 0, 0.7552, 0.25]], "relaxed_in": "r²SCAN", "starting_structure": "a calculated one from the Alexandria database"}, "ground_state": {"method": "r²SCAN", "program": "our DFT code", "energy_above_hull_meV_per_atom": 11, "magnetic_order": "antiferromagnetic"}, "notes_on_the_results": {"notes": ["Within 1.5 eV of the Fermi level the density of states, per eV and atom and averaged over about 0.1 eV, is highest (1.55) at −1.40 eV. Within 1.5 eV of the Fermi level it is lowest (0.30) at +0.85 eV.", "The remaining notes are on the crystal's structure and ground state.", "The crystal lies 11 meV per atom above another structure of this formula, one built by analogy with a form of Rh₂CrSn, in space group I4/mmm.", "In its magnetic order, a distortion strains the crystal by up to 0.3% and shifts atoms by up to 0.01 Å, which is averaged out in the structure that is given."]}, "run_times": {"this_property": ["Our DFT code, r²SCAN single point with density of states (16 atoms, 245 k-points, 1,560-point k-mesh for the density of states, spin-polarised): 3.3 min on 16 vCPUs (Intel Xeon)."]}}